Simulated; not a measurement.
{"film": "amorphous Ga₂O₃", "defect": "an oxygen vacancy", "method": "Plane-wave PAW DFT in VASP 6.6.1, with the potentials In_d, Ga_d_GW, Zn, O and H, at 450 eV, in a periodic amorphous cell of about 72 metal atoms, made self-consistent at the one k-point (¼, ¼, ¼). Each run begins with a rough one in PBEsol, which in a charged cell gives a BRMIX warning, as it starts from neutral atoms. Every run is a single point at a structure that r²SCAN relaxed in our DFT code, in a cell that a learned potential had quenched. A defect's structure is a minimum from a search about one site. It needn't be the lowest there, nor its charge the stable one. The cell has one defect for about 100 O, and a uniform background cancels any charge. Its O are matched to the perfect film's by the least movement, which also names any vacant site, and a distance from the defect is from the nearest of that site and its H. r²SCAN and LAK are meta-GGAs, and HSE06 is a screened hybrid. A shift is a core electron's binding energy, as XPS sees it, less its element's mean in the perfect cell. An initial-state shift has no hole, and is that of the depth of r²SCAN's 1s level, for the metals too. A shift with the hole comes from the cost in total energy of taking an electron from one atom's O 1s, In 3d, Ga 2p or Zn 2p shell and out of the cell, while the valence electrons relax, without spin, and the atoms and the other core electrons are held. That cost less the 1s level's depth is set against its mean over eight O, or two atoms of that metal, drawn at random from the perfect cell, and the difference is added to the initial-state shift. A defect's cell is aligned with the perfect one on the levels of the half of the atoms that lie furthest from the defect. The atoms described are any hydroxyl's O, the nearest metal to any H on metal and, where electrons are trapped, the nearby metal or pair of metals whose spheres gain most s electrons in r²SCAN. Beside an H, those must also match the metals that hold the electrons in our DFT code. If that leaves no O or no metal, the most changed one is added, which is that within 4 Å whose 1s level the defect moves most, up or down. In, Ga and Zn count as bonded to O within 2.65, 2.35 and 2.5 Å, and to H within 2.45, 2.2 and 2.25, and H to O within 1.3.", "film's_making": "The film is modelled by 8 cubic, periodic and stoichiometric cells of 180 atoms, with no surface and no hydrogen of their own. A learned potential cooled each from a melt, at 10 K/ps from 1,900 to 700 K, at no pressure. r²SCAN relaxed the cells to zero pressure, though a cube keeps a shear stress of about 1 GPa, and aged them: it put a vacancy (neutral, and +2) or a proton at each O, or a hydride beside each metal atom, relaxed, undid that and relaxed again, and kept any form that was over 0.04 eV lower with no O–O or metal–metal bond. A wider search can still find lower ones. A sputtered or ALD film isn't made so, and its structure may differ.", "known_errors": "An initial-state shift can have the wrong sign beside a defect: in our first 450 or so defects, r²SCAN's hole added 0.4 to 1.0 eV at a hydroxyl, and took 0.3 to 1.0 eV from a metal with trapped electrons, 0.2 ± 0.1 from a hydride's metal and 0.1 ± 0.2 from an O beside a vacancy. Beside a charged defect that was alone, with no free carriers, the shifts would be roughly 0.2 eV higher for each positive charge and lower for each negative one, which can be 100% of them, and that isn't added. The few drawn atoms leave the zero of the shifts with a hole unsure by about 0.04 eV, or 8% of a shift of 0.5 eV. In five defects' cells, a cutoff of 600 eV or four k-points moved r²SCAN's shifts by at most 0.01 eV, or 2% of their mean size. Between gases, such shifts were within about 5% of those of PySCF with all electrons, though each metal had only two or three gases. No larger cell was tried, and no second code has repeated a film.", "lab_check": "Against hydroxyls' measured O 1s shifts in eight crystalline hydroxides and oxyhydroxides, r²SCAN's were 14% (0.16 eV) off on average, mostly too small, which passes our bar of 25%. LAK's and HSE06's were 12% off. In amorphous InGaZnO₄, ZnGa₂O₄ and ZnAl₂O₄, seven separations of O 1s from a metal's line, less the same in that metal's own oxide, were 92% (0.23 eV) off in r²SCAN, which misses that bar, though the sources themselves scatter by 0.1 to 0.3 eV. The shifts of metal–metal bonds in GaSe and InSe had the right sign and were 33% too small, but are too few for a test. No shift at a vacancy or a hydride was checked.", "series": "XPS shifts: oxygen vacancies in amorphous Ga₂O₃", "cell": {"name": "cell 6, site 112", "atoms_with_no_defect": "Ga72 O108", "side_Å": 12.91, "film's_density_g/cm³": 5.26}, "charge": "+2", "metals_about_the_vacant_site_in_the_perfect_film": "Ga3", "atoms_within_4_Å_of_the_defect_or_described_below,_by_their_numbers_in_this_cell,_xyz_in_Å": "the vacant site: 0.00 0.00 0.00; Ga 33: -0.62 -0.96 -1.16; O 104: 1.30 -0.78 -1.06; O 90: -1.20 1.34 1.01; Ga 67: -0.04 2.49 0.00; O 149: 1.74 1.98 0.10; Ga 4: 2.60 0.49 -0.62; O 141: -1.14 -2.48 -0.23; O 162: -2.41 -0.50 -1.29; O 82: -0.20 2.32 -1.86; O 109: 1.23 -2.52 1.51; Ga 41: -0.55 -2.84 1.47; O 73: -0.30 -1.57 -2.83; Ga 23: -0.57 1.62 2.78; Ga 43: -3.09 1.06 0.58; O 122: -1.40 -1.57 2.58; O 177: 3.27 -0.01 1.08; Ga 10: 1.39 -2.25 -2.40; O 130: 1.28 1.87 2.76; Ga 21: 2.49 0.44 2.75; O 163: -3.58 -0.68 0.97; Ga 22: -3.20 -2.21 -0.42", "about_this_form": ["A wider search in r²SCAN has since found a lower form at this site and charge."], "atoms": [{"line": "O 1s of atom 163", "is": "the most changed O within 4 Å", "neighbours_(and_how_many_O_each_metal_has)": "Ga at 1.84 Å (4 O), Ga at 1.85 Å (4 O), Ga at 2.11 Å (6 O)", "from_the_defect_Å": 3.77, "in_the_perfect_film": "Ga at 1.79 Å (4 O), Ga at 1.82 Å (5 O)", "moved_from_there_Å": 0.41, "initial-state_shift_in_r²SCAN_eV": 0.17, "of_which_the_change_from_the_perfect_film_eV": 0.92, "shift_with_the_hole_eV": {"r²SCAN": 0.08, "LAK": 0.08, "HSE06": 0.09}}, {"line": "Ga 2p of atom 43", "is": "the most changed metal within 4 Å", "neighbours": "O at 1.82, 1.85, 1.96 and 1.97 Å; nearest metal Ga at 3.14 Å", "from_the_defect_Å": 3.32, "in_the_perfect_film": "O at 1.79, 1.83, 1.89 and 1.91 Å; nearest metal Ga at 3.11 Å", "moved_from_there_Å": 0.34, "initial-state_shift_in_r²SCAN_eV": 0.61, "of_which_the_change_from_the_perfect_film_eV": 0.7, "shift_with_the_hole_eV": {"r²SCAN": 0.61, "LAK": 0.61, "HSE06": 0.66}}], "other_atoms_within_4_Å": {"columns": "the atom (and its neighbours), its distance from the defect in Å, its initial-state shift in r²SCAN, and the change in that from the perfect film, in eV", "rows": ["Ga 33 (4 O) 1.63 0.74 0.69", "O 104 (Ga3) 1.85 0.80 0.67", "O 90 (Ga3) 2.06 1.32 0.86", "Ga 67 (4 O, was 5 O) 2.49 0.41 0.60", "O 149 (Ga3) 2.64 0.51 0.79", "Ga 4 (4 O) 2.72 0.77 0.56", "O 141 (Ga3) 2.74 0.30 0.26", "O 162 (Ga3) 2.78 0.48 -0.13", "O 82 (Ga3) 2.98 1.03 0.64", "O 109 (Ga2) 3.18 -0.84 -0.38", "Ga 41 (4 O) 3.25 -0.48 -0.29", "O 73 (Ga3) 3.25 -0.12 -0.32", "Ga 23 (4 O) 3.27 0.29 0.09", "O 122 (Ga3) 3.33 0.27 0.05", "O 177 (Ga3) 3.44 0.58 0.20", "Ga 10 (5 O) 3.57 0.37 0.41", "O 130 (Ga3) 3.57 0.48 0.27", "Ga 21 (4 O) 3.74 0.30 0.30", "Ga 22 (6 O, was 4 O) 3.91 0.10 0.19"]}, "initial-state_shifts_in_r²SCAN_of_the_cell's_107_O": {"mean_change_from_the_perfect_film_of_the_12_within_4_Å_eV": 0.32, "greatest_eV": {"here": 1.59, "at_the_same_sites_in_the_perfect_film": 1.18}, "number_over_+0.8_eV": {"here": 7, "at_the_same_sites_in_the_perfect_film": 2}}, "rough_addition_to_the_shifts_beside_the_defect_if_it_were_alone,_with_no_background_or_free_carriers,_as_a_point_charge_in_the_film's_calculated_static_permittivity_eV": 0.47, "mean_seconds_for_one_hole_on_16_vCPUs,_with_the_last_two_starting_from_r²SCAN's_orbitals": {"the start in PBEsol": 370, "r²SCAN": 392, "LAK": 430, "HSE06": 2794}, "run_times": ["r²SCAN ground state, with core levels and field gradients, in VASP, 2 runs (179 to 180 atoms): 428 to 647 s each on 16 vCPUs (AMD EPYC, Intel Xeon).", "single points with a core hole in r²SCAN, then LAK, then HSE06, in VASP, 2 runs (179 atoms): 3,304 to 4,673 s each on 16 vCPUs (AMD EPYC, Intel Xeon).", "LAK ground state, with core levels and field gradients, in VASP (179 atoms): 654 s on 16 vCPUs (AMD EPYC).", "HSE06 ground state, with core levels and field gradients, in VASP (179 atoms): 2,592 s on 16 vCPUs (Intel Xeon)."]}